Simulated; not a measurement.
{"formula": "Ca5Ag2Si2", "space_group": "Cmce", "property": "electric field gradients and quadrupole couplings", "method": {"name": "r²SCAN", "program": "dft", "known_error": "In our tests on 74 crystals, 83 quadrupole couplings of various elements lay typically 10% from the measured ones, and within 25% four times in five, though small ones can be far off."}, "notes": ["The gradients are for atoms at rest. Vzz is the tensor's principal value of largest size. A coupling is the size of eQVzz/h, for the isotope's tabulated quadrupole moment Q (Stone, IAEA, INDC(NDS)-0833, 2021). A site's number counts its element's sites in the structure's order."], "caution": "Some of these results are doubtful; see the notes after them.", "values": {"sites": {"Ca1": {"Vzz_1e21_V_per_m2": 3.58, "asymmetry": 0.03, "Vzz_axis": "along a (towards a neighbouring Ag)", "isotope": "43Ca", "quadrupole_coupling_size_MHz": 3.53, "highest_NQR_line_MHz": 0.757}, "Ca2": {"Vzz_1e21_V_per_m2": 0.48, "asymmetry": 0.85, "Vzz_axis": "at 14° to its shortest bond (to Si)", "isotope": "43Ca", "quadrupole_coupling_size_MHz": 0.47, "highest_NQR_line_MHz": 0.093}, "Ag": {"Vzz_1e21_V_per_m2": -3.51, "asymmetry": 0.1}, "Si": {"Vzz_1e21_V_per_m2": 2.26, "asymmetry": 0.84}}}, "structure": {"cell": {"a": 16.024, "b": 7.718, "c": 7.736}, "sites": [["Ca", "4a", 0, 0, 0], ["Ca", "16g", 0.1322, 0.1789, 0.3229], ["Ag", "8d", 0.2143, 0, 0], ["Si", "8f", 0, 0.1117, 0.6116]], "relaxed_in": "r²SCAN", "starting_structure": "a calculated one from the Alexandria database"}, "ground_state": {"method": "r²SCAN", "program": "dft", "energy_above_hull_meV_per_atom": 72, "magnetic_order": "none"}, "notes_on_the_results": {"notes": ["At Ag and Si, a coarser mesh of k-points may change the gradient by up to a quarter, or by 0.04 × 10²¹ V/m² where it is small.", "Where the asymmetry is near 1, Vzz's sign and axis say little."]}, "run_times": {"this_property": ["r²SCAN single point with electric field gradients, 2 runs (18 atoms): 11 s (200 k-points) and 15 s (400 k-points) on 16 vCPUs."]}}